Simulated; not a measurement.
{"formula": "KCuOsCl6", "space_group": "C2", "property": "effective masses", "method": {"name": "r²SCAN+rVV10 without spin–orbit coupling or phonons, as the bare bands' conductivity masses, averaged over each edge's carriers at 300 K", "program": "The DFT code and BoltzTraP2 26.3.1"}, "notes": ["A carrier's mass is the harmonic mean over directions.", "The distance to the next band is the least at one k-point, among the states within 0.1 eV of the edge.", "A density-of-states mass is that of one band with both spins which would hold as many carriers.", "The moments are held in their order, which a real crystal may have lost at 300 K. Another order, even of nearly the same energy, can halve or double a heavy mass.", "Coordinates of k are in the reciprocal axes of the conventional cell.", "The remaining notes are on the crystal's structure and ground state.", "r²SCAN binds monovalent Cu in halides too weakly against divalent Cu and the metal, by 0.3 to 0.5 eV for each Cu atom in our tests against measurement. So it makes the real CuCl, CuBr and CuI unstable, and halides with less Cu too stable.", "The ground state's two gaps alone don't show whether spin–orbit coupling has inverted the bands.", "Without a U, the gap in r²SCAN+rVV10 of a compound with moments on an open d shell can be several times too narrow.", "With spin–orbit coupling a gap in r²SCAN+rVV10 is usually too narrow, unless the bands are inverted, so it needn't be nearer the real one than the gap without.", "The magnetic orders were compared without spin–orbit coupling, which is strong on Os, and can change which is lowest.", "r²SCAN+rVV10 can choose the wrong magnetic order, or give one to a crystal that really has none."], "caution": "Some of these results are doubtful; see the notes after them.", "values": {"electron_mass_mₑ": 12, "electron_masses_by_direction_mₑ": {"at 4° from the normal to the bc plane": 7.4, "at 4° from c": 12, "along b": 33}, "electron_density_of_states_mass_mₑ": 9.0, "effective_density_of_conduction_states_at_300_K_per_cm3": 6.8e+20, "conduction_bottom_at": "zone-boundary point k = (0, 1, 0.5)", "distance_to_the_next_conduction_band_of_its_spin_eV": 0.12, "distance_to_the_conduction_bottom_of_the_other_spin_eV": 2.01, "hole_mass_mₑ": 4.5, "hole_masses_by_direction_mₑ": {"at 5° from a": 2.2, "along b": 6.2, "at 5° from the normal to the ab plane": 23}, "hole_density_of_states_mass_mₑ": 5.5, "effective_density_of_valence_states_at_300_K_per_cm3": 3.2e+20, "valence_top_at": "near k = (0.31, 1, −0.07)", "distance_to_the_next_valence_band_of_its_spin_eV": 0.12, "distance_to_the_valence_top_of_the_other_spin_eV": 0.35}, "structure": {"cell": {"a": 6.431, "b": 10.547, "c": 6.784, "beta": 92.33}, "sites": [["K", "2a", 0, 0, 0], ["Cu", "2b", 0, 0.6879, 0.5], ["Os", "2b", 0, 0.3488, 0.5], ["Cl", "4c", 0.1343, 0.5178, 0.6998], ["Cl", "4c", 0.1592, 0.2034, 0.7134], ["Cl", "4c", 0.1946, 0.8409, 0.6779]], "relaxed_in": "r²SCAN+rVV10", "starting_structure": "a calculated one from the Alexandria database"}, "ground_state": {"method": "r²SCAN+rVV10", "program": "dft", "energy_above_hull_meV_per_atom": 70, "magnetic_order": "ferromagnetic", "kind_of_order_is_decided_in_this_method": false}, "notes_on_the_results": {"notes": ["Spin–orbit coupling, which is left out, takes much of r²SCAN+rVV10's gap, so the real masses may be far from these, and even several times lighter.", "The gap of these bands, 0.28 eV, is well under HSE06's, 0.99, but HSE06 can overstate the gaps of such compounds, so either may be the nearer.", "The remaining notes are on the crystal's structure and ground state.", "The crystal's relaxation began in space group P312 with 9 atoms in the primitive cell, and didn't keep that symmetry.", "The magnetic order is undecided, since an order that lay near or below parallel spins in rougher runs has no final run on this structure."], "on_the_method": {"known_error": "We have no test on magnets or on bands as narrow as its electrons' and holes', whose masses depend strongly on the functional, and whose real carriers often hop as small polarons."}}, "run_times": {"this_property": ["r²SCAN+rVV10 single point with band energies, 6 runs (9 atoms, 180 k-points, spin-polarised): from 26 s (bands at 1 k-point) to 69 s (bands at 320 k-points) on 16 vCPUs (Intel Xeon), summing to 4.6 min.", "BoltzTraP2, band interpolation and Boltzmann transport (9 atoms, 5 bands, 581 irreducible k-points): 5 s on 4 vCPUs (AMD EPYC).", "Together these used 74 vCPU-minutes."]}}